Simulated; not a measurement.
{"series": "CNH2*, on the clean faces of conductors", "what_changes": "the face", "about": "These values are gathered from the members' own records, and the series may have further members that aren't given here. A pair of members is compared in the methods that have both. The methods disagree on it if two put it in opposite orders, each by more than any stated margin, and it's otherwise too close to tell if one is within that margin. Signs are counted likewise. A percentage is null where the mean size is within the margin. Agreement between methods doesn't show that they're right.", "quantities": [{"quantity": "the energy of CH4(g) + NH3(g) → CNH2* + 2.5 H2(g), in eV", "methods_and_checks": ["Plane-wave PAW DFT. rev-vdW-DF2 made the structures and vibrations, from starts that learned potentials proposed, and r²SCAN+rVV10, optB88-vdW and RPBE are single points on those structures. optB88-vdW is close kin to rev-vdW-DF2, so their agreement shows little, and RPBE has no dispersion, so it binds large fragments too weakly. A star marks what is adsorbed. Each fragment is alone in its cell on a clean face, where a film that grows is crowded and rough. Energies are electronic, with no zero-point energy unless they say so. Against 9 binding energies of H, O and small molecules on Ru, Rh and Ir, derived from measurements, the mean absolute error was 0.33 eV (29% of the mean size) in rev-vdW-DF2, 0.49 (43%) in r²SCAN+rVV10, 0.33 (29%) in optB88-vdW and 0.29 (25%) in RPBE. In rev-vdW-DF2, all of them were too strong. RPBE's error is mostly that of NH₃ and two alkanes, which it binds too weakly or not at all. In rev-vdW-DF2, 7 differences between them of over 0.2 eV (0.61 on average) were 25% off, and 100% had the right sign. So rev-vdW-DF2 missed our pass mark (0.2 eV and 25%, with differences under 50% off and 85% right in sign). Trends between faces are barely tested. No measured case had a halogen, a precursor or a large ligand, or was on Mo or a compound."], "members": [{"member": "Al₃Sc(111)", "rev-vdW-DF2": 1.56, "r²SCAN+rVV10": 1.79, "optB88-vdW": 1.49, "RPBE": 2.3}, {"member": "Al₃Ta(110)", "rev-vdW-DF2": 2.03, "r²SCAN+rVV10": 2.29, "optB88-vdW": 1.99, "RPBE": 2.75}, {"member": "Al₃Ti(110)", "rev-vdW-DF2": 1.65, "r²SCAN+rVV10": 1.87, "optB88-vdW": 1.61, "RPBE": 2.46}, {"member": "C49-TiSi₂(021)", "rev-vdW-DF2": 1.44, "r²SCAN+rVV10": 1.59, "optB88-vdW": 1.46, "RPBE": 2.18}, {"member": "C54-TiSi₂(111)", "rev-vdW-DF2": 1.78, "r²SCAN+rVV10": 2.05, "optB88-vdW": 1.81, "RPBE": 2.55}, {"member": "C54-TiSi₂(131)", "rev-vdW-DF2": 0.81, "r²SCAN+rVV10": 0.98, "optB88-vdW": 0.79, "RPBE": 1.6}, {"member": "Co(0001)", "rev-vdW-DF2": 1.02, "r²SCAN+rVV10": 1.48, "optB88-vdW": 1.06, "RPBE": 1.81}, {"member": "CoAl(110)", "rev-vdW-DF2": 0.61, "r²SCAN+rVV10": 0.68, "optB88-vdW": 0.67, "RPBE": 1.25}, {"member": "CoSi(100)", "rev-vdW-DF2": 1.61, "r²SCAN+rVV10": 1.79, "optB88-vdW": 1.59, "RPBE": 2.2}, {"member": "CsCl-type RuSi(110)", "rev-vdW-DF2": 1.47, "r²SCAN+rVV10": 1.63, "optB88-vdW": 1.54, "RPBE": 2.37}, {"member": "Cu(111)", "rev-vdW-DF2": 2.37, "r²SCAN+rVV10": 2.45, "optB88-vdW": 2.38, "RPBE": 3.02}, {"member": "D0₂₃-ZrAl₃(110)", "rev-vdW-DF2": 1.69, "r²SCAN+rVV10": 1.92, "optB88-vdW": 1.61, "RPBE": 2.18}, {"member": "HfN(100)", "rev-vdW-DF2": 2.34, "r²SCAN+rVV10": 2.4, "optB88-vdW": 2.29, "RPBE": 3.17}, {"member": "HfSi(210)", "rev-vdW-DF2": 1.18, "r²SCAN+rVV10": 1.36, "optB88-vdW": 1.17, "RPBE": 1.98}, {"member": "Ir(111)", "rev-vdW-DF2": 0.47, "r²SCAN+rVV10": 0.54, "optB88-vdW": 0.54, "RPBE": 1.2}, {"member": "IrAl(110)", "rev-vdW-DF2": 0.99, "r²SCAN+rVV10": 1.07, "optB88-vdW": 1.08, "RPBE": 1.57}, {"member": "IrSi(011)", "rev-vdW-DF2": 1.42, "r²SCAN+rVV10": 1.6, "optB88-vdW": 1.42, "RPBE": 2.0}, {"member": "MnP-type RhSi(011)", "rev-vdW-DF2": 1.97, "r²SCAN+rVV10": 2.17, "optB88-vdW": 1.96, "RPBE": 2.59}, {"member": "Mo(110)", "rev-vdW-DF2": 0.42, "r²SCAN+rVV10": 0.53, "optB88-vdW": 0.45, "RPBE": 1.17}, {"member": "Mo(111)", "rev-vdW-DF2": 0.51, "r²SCAN+rVV10": 0.65, "optB88-vdW": 0.59, "RPBE": 1.35}, {"member": "Mo(321)", "rev-vdW-DF2": 0.34, "r²SCAN+rVV10": 0.44, "optB88-vdW": 0.42, "RPBE": 1.19}, {"member": "Mo₃Si(110)", "rev-vdW-DF2": 1.47, "r²SCAN+rVV10": 1.73, "optB88-vdW": 1.49, "RPBE": 2.25}, {"member": "Mo₅Si₃(110)", "rev-vdW-DF2": 0.87, "r²SCAN+rVV10": 1.06, "optB88-vdW": 0.85, "RPBE": 1.46}, {"member": "NbSi₂(10-12)", "note": "It moves an atom of the slab by 0.78 Å, so it doesn't simply lie on the face as that was cut.", "rev-vdW-DF2": 1.18, "r²SCAN+rVV10": 1.41, "optB88-vdW": 1.18, "RPBE": 2.03}, {"member": "Ni(111)", "rev-vdW-DF2": 0.91, "r²SCAN+rVV10": 1.24, "optB88-vdW": 0.94, "RPBE": 1.65}, {"member": "NiAl(100)", "rev-vdW-DF2": 1.34, "r²SCAN+rVV10": 1.43, "optB88-vdW": 1.32, "RPBE": 2.1}, {"member": "NiAl(110)", "rev-vdW-DF2": 1.87, "r²SCAN+rVV10": 1.99, "optB88-vdW": 1.91, "RPBE": 2.5}, {"member": "NiSi(010)", "rev-vdW-DF2": 1.15, "r²SCAN+rVV10": 1.18, "optB88-vdW": 1.17, "RPBE": 1.9}, {"member": "NiSi(111)", "rev-vdW-DF2": 1.34, "r²SCAN+rVV10": 1.34, "optB88-vdW": 1.38, "RPBE": 2.16}, {"member": "NiSi₂(111)", "rev-vdW-DF2": 2.49, "r²SCAN+rVV10": 2.84, "optB88-vdW": 2.41, "RPBE": 3.03}, {"member": "Ni₂Al₃(10-11)", "rev-vdW-DF2": 0.99, "r²SCAN+rVV10": 1.03, "optB88-vdW": 0.93, "RPBE": 1.65}, {"member": "Pt(111)", "rev-vdW-DF2": 0.53, "r²SCAN+rVV10": 0.55, "optB88-vdW": 0.59, "RPBE": 1.27}, {"member": "PtSi(011)", "note": "It moves an atom of the slab by 0.92 Å, so it doesn't simply lie on the face as that was cut.", "rev-vdW-DF2": 2.02, "r²SCAN+rVV10": 2.11, "optB88-vdW": 1.97, "RPBE": 2.56}, {"member": "Rh(111)", "rev-vdW-DF2": 0.58, "r²SCAN+rVV10": 0.67, "optB88-vdW": 0.64, "RPBE": 1.32}, {"member": "RhAl(110)", "rev-vdW-DF2": 1.45, "r²SCAN+rVV10": 1.61, "optB88-vdW": 1.52, "RPBE": 2.06}, {"member": "Ru(0001)", "rev-vdW-DF2": 0.45, "r²SCAN+rVV10": 0.5, "optB88-vdW": 0.54, "RPBE": 1.31}, {"member": "Ru(10-11)", "rev-vdW-DF2": 0.24, "r²SCAN+rVV10": 0.31, "optB88-vdW": 0.35, "RPBE": 1.09}, {"member": "Ru(10-15)", "rev-vdW-DF2": 0.35, "r²SCAN+rVV10": 0.44, "optB88-vdW": 0.47, "RPBE": 1.29}, {"member": "RuAl(100)", "rev-vdW-DF2": 2.22, "r²SCAN+rVV10": 2.57, "optB88-vdW": 2.17, "RPBE": 2.86}, {"member": "RuAl(110)", "rev-vdW-DF2": 0.56, "r²SCAN+rVV10": 0.63, "optB88-vdW": 0.62, "RPBE": 1.21}, {"member": "ScSi(010)", "rev-vdW-DF2": 1.71, "r²SCAN+rVV10": 1.96, "optB88-vdW": 1.66, "RPBE": 2.48}, {"member": "TaSi₂(10-12)", "note": "It moves an atom of the slab by 0.85 Å, so it doesn't simply lie on the face as that was cut.", "rev-vdW-DF2": 1.12, "r²SCAN+rVV10": 1.32, "optB88-vdW": 1.11, "RPBE": 1.98}, {"member": "TiN(100)", "rev-vdW-DF2": 2.74, "r²SCAN+rVV10": 3.02, "optB88-vdW": 2.73, "RPBE": 3.49}, {"member": "TiSi(210)", "rev-vdW-DF2": 1.22, "r²SCAN+rVV10": 1.43, "optB88-vdW": 1.22, "RPBE": 2.04}, {"member": "Ti₅Si₃(0001)", "note": "It has no spin in r²SCAN+rVV10, which would make the slab a stronger magnet. Its energy includes rev-vdW-DF2's change with spin less the clean slab's, of -0.01 eV. It had the program's warning on its electronic state: unconfirmed state.", "rev-vdW-DF2": 0.22, "r²SCAN+rVV10": 0.35, "optB88-vdW": 0.24, "RPBE": 1.1}, {"member": "W(110)", "rev-vdW-DF2": 0.21, "r²SCAN+rVV10": 0.22, "optB88-vdW": 0.27, "RPBE": 0.95}, {"member": "ZrSi₂(021)", "rev-vdW-DF2": 1.49, "r²SCAN+rVV10": 1.78, "optB88-vdW": 1.49, "RPBE": 2.32}, {"member": "hexagonal MoSi₂(10-11)", "rev-vdW-DF2": 1.34, "r²SCAN+rVV10": 1.53, "optB88-vdW": 1.32, "RPBE": 2.01}, {"member": "tetragonal MoSi₂(110)", "rev-vdW-DF2": 0.77, "r²SCAN+rVV10": 0.85, "optB88-vdW": 0.8, "RPBE": 1.65}, {"member": "tetragonal MoSi₂(112)", "rev-vdW-DF2": 1.54, "r²SCAN+rVV10": 1.73, "optB88-vdW": 1.52, "RPBE": 2.17}, {"member": "tetragonal WSi₂(112)", "rev-vdW-DF2": 1.58, "r²SCAN+rVV10": 1.76, "optB88-vdW": 1.56, "RPBE": 2.23}, {"member": "β-Mo₂N(001)", "rev-vdW-DF2": 0.38, "r²SCAN+rVV10": 0.57, "optB88-vdW": 0.45, "RPBE": 1.3}, {"member": "γ-TiAl(110)", "rev-vdW-DF2": 0.94, "r²SCAN+rVV10": 1.08, "optB88-vdW": 0.92, "RPBE": 1.7}, {"member": "δ-Ni₂Si(100)", "rev-vdW-DF2": 1.71, "r²SCAN+rVV10": 1.75, "optB88-vdW": 1.81, "RPBE": 2.52}, {"member": "ε-TaN(10-11)", "rev-vdW-DF2": 0.44, "r²SCAN+rVV10": 0.54, "optB88-vdW": 0.39, "RPBE": 1.15}, {"member": "η₂-CuAl(001)", "rev-vdW-DF2": 2.01, "r²SCAN+rVV10": 2.29, "optB88-vdW": 1.9, "RPBE": 2.77}, {"member": "θ-CuAl₂(001)", "rev-vdW-DF2": 1.72, "r²SCAN+rVV10": 1.87, "optB88-vdW": 1.62, "RPBE": 2.29}, {"member": "θ-CuAl₂(101)", "rev-vdW-DF2": 2.02, "r²SCAN+rVV10": 2.22, "optB88-vdW": 1.95, "RPBE": 2.89}], "agreement": {"margin": 0.05, "all methods but RPBE": {"on_each_member's_sign": {"agree": 58, "disagree": 0}, "on_each_pair's_order": {"agree": 1498, "disagree": 25, "too_close_to_tell": 130}}, "all methods": {"on_each_member's_sign": {"agree": 58, "disagree": 0}, "on_each_pair's_order": {"agree": 1429, "disagree": 64, "too_close_to_tell": 160}}, "r²SCAN+rVV10 against rev-vdW-DF2": {"on_each_member's_sign": {"agree": 58, "disagree": 0}, "on_each_pair's_order": {"agree": 1528, "disagree": 15, "too_close_to_tell": 110}, "mean_difference": 0.161, "mean_absolute_difference_as_percent_of_the_mean_size": 12.8, "mean_absolute_difference_in_changes_between_members_as_percent_of_their_mean_size": 14.5}, "optB88-vdW against rev-vdW-DF2": {"on_each_member's_sign": {"agree": 58, "disagree": 0}, "on_each_pair's_order": {"agree": 1538, "disagree": 2, "too_close_to_tell": 113}, "mean_difference": 0.00828, "mean_absolute_difference_as_percent_of_the_mean_size": 3.7, "mean_absolute_difference_in_changes_between_members_as_percent_of_their_mean_size": 8.6}, "RPBE against rev-vdW-DF2": {"on_each_member's_sign": {"agree": 58, "disagree": 0}, "on_each_pair's_order": {"agree": 1472, "disagree": 31, "too_close_to_tell": 150}, "mean_difference": 0.738, "mean_absolute_difference_as_percent_of_the_mean_size": 58.7, "mean_absolute_difference_in_changes_between_members_as_percent_of_their_mean_size": 16.5}}}]}